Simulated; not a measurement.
{"kind": "the pinning of a ferroelectric domain wall by a point defect", "material": "PbTiO₃", "phase": "the tetragonal perovskite (P4mm), whose non-polar parent is cubic", "condition": "a bulk crystal with a and b held at SrTiO₃'s measured lattice constant (doi:10.1007/s002690000103) and c relaxed, as in an epitaxial film", "wall": "180° wall on (100)", "defect": "Zr in place of Ti, neutral", "site": "at (0.5, 0.5, 0.5) of the non-polar parent's cell", "method": "Plane-wave PAW DFT at 0 K, with no applied field and no zero-point energy, in our DFT code, whose builds are named with the runs below. The main method is r²SCAN+rVV10, on whose forces the structures were relaxed. The periodic cell has 180 sites and two walls, and is 35 Å long. Its vectors are held at the clean cell's, midway through a step. The defect repeats every 7.8 Å along the wall, one to 65 Å², and every energy is for that area. One wall was put at 4 places, 3.9 Å apart. At each, the defect began on its own site, wherever the switching had carried that, and its diffusion wasn't searched. Deep in a domain the defect lies 9.8 Å or more from either wall. Each time DFT relaxed it, the learned potential PET-MAD then relaxed 11 shaken copies, and DFT tried the lowest other forms that it found, and those from the wall's other places, if any. A wall's stated distance leaves out any slide or lean of under a fifth of a step. At its lowest place, the host's moves and any empty site count from a clean cell whose wall lies only about there, which can shift them by 0.1 Å or more. A climbing elastic band joins each place to the next. It began on the clean wall's path, and on another too where PET-MAD found a lower one from other orders of the moving rows. The wall was held flat, so that all the rows of atoms in one plane reverse together, and PET-MAD proposed the band's steps. A wall that moves row by row meets lower barriers. The values in r²SCAN, PBEsol, LDA and HSE06 are single points on the main method's structures, which tend to agree better than separate relaxations would. In one test such points' barriers in the LDA and HSE06 changed by 15 mJ/m² with the cell's length, or about a fifth of a typical 180° wall's. Our DFT code's energies are on a shifted 3×3×1 k-mesh, where the relaxations and the images of the bands had 2×2×1, at a cutoff of 540 eV (510 in HSE06). Its search for lower electronic states was on for each of those points, which were closed shells, without spin.", "numerical_checks": "For 55 cases in AlN, GaN and ZnO, a cell of 1.5 or 2 times the area, with longer columns, changed 54 bindings by 0.012 eV on average (7% of their mean size, and 0.15 eV at most, though some under 0.04 eV rose by half or more), and one by 0.22 eV, or 46% (GaN's N vacancy with a charge of +3, which took another form in the wider cell). But the barrier through the defect, less the clean wall's, fell in 46 of the 47 that have one, on average by about 100% of its mean size, and in nine enough to change its sign. For three defects in PbTiO₃, at 2.25 times the area, those two changes were 27% and 87%. For six at HfO₂'s Pbca wall, at twice the area, they were 7% and 104%, and for a charged vacancy the second changed sign. At another of HfO₂'s (010) walls three bindings fell by 8 to 38%, most for a charged vacancy that had held the wall partway through a step. So barriers, and such bindings, hold only for the cell that is named. Other walls of fluorites, and the niobates, hadn't been compared so. In 16 cases VASP's bindings on the same structures differed by 4% on average. Three times as many shaken copies changed none of 15 defects in AlN, HfO₂ and PbTiO₃ by over 1 meV, but shakes can miss a lower form altogether. Only fluorites can have had such starts, and the method says if they did. ", "series": ["The 180° wall on (100), in PbTiO₃, a bulk crystal with a and b held at SrTiO₃'s measured lattice constant (doi:10.1007/s002690000103) and c relaxed, as in an epitaxial film, with Zr in place of Ti, neutral, at (0.5, 0.5, 0.5) of the non-polar parent's cell, changing the cell's width", "The 180° wall on (100), in PbTiO₃, a bulk crystal with a and b held at SrTiO₃'s measured lattice constant (doi:10.1007/s002690000103) and c relaxed, as in an epitaxial film, with a defect at (0.5, 0.5, 0.5) of the non-polar parent's cell, in a supercell of 180 sites, changing the defect"], "lab_check": "No measured barrier or binding energy was found, nor any directly measured wall energy, so those are unchecked. The check on walls' widths was missed. In the main method PbTiO₃'s 90° wall has a width 2ξ of 3.5 Å, against 10 to 15 Å imaged at room temperature (65 to 77% less), and its energy of 70 mJ/m² is 40% above an estimate from those images (both as quoted in arXiv:cond-mat/0109257). Its 180° wall on SrTiO₃'s lattice goes from −90% to +90% in 1.4 cells, against 2 to 3 (arXiv:2209.01912). BaTiO₃'s 90° wall couldn't be compared, since its unstrained tetragonal phase is unstable at 0 K. PbTiO₃'s c/a is 1.086 in the main method and 1.167 in plain r²SCAN, against 1.064 at room temperature (2 and 10% more; doi:10.1107/S2052520616005114). Fe paired with an oxygen vacancy pins walls more than Nb does, as the hardening of PZT suggests (PMC5458888).", "frame": "The wall lies in the xy plane, with the domain A above it and B below, and a step moves it upwards, so that B grows. From the non-polar parent, A's cations are shifted against its anions towards +x, and B's towards −x, and at a 90° wall both towards +z as well. A row is a line of atoms along x.", "meanings": "The binding energy is how far the lowest of the wall's places lies below the defect deep in the domain that it prefers. It's about zero or negative for a defect that repels the wall. The highest climb is the largest rise from any place to a later one as the wall passes, where steps beyond those calculated are taken to have the clean barrier.", "binding_energy_eV": {"r²SCAN+rVV10": 0.075, "r²SCAN": 0.077, "PBEsol": 0.067, "LDA": 0.083, "HSE06": 0.096}, "energy_deep_in_B_less_that_deep_in_A_eV": {"r²SCAN+rVV10": 0.001, "r²SCAN": 0.001, "PBEsol": 0.001, "LDA": 0.002, "HSE06": 0.001}, "clean_wall's_barrier_eV": {"r²SCAN+rVV10": 0.335, "r²SCAN": 0.349, "PBEsol": 0.336, "LDA": 0.379, "HSE06": 0.417}, "barrier_of_the_step_through_the_defect_upwards_and_downwards_eV": {"r²SCAN+rVV10": [0.246, 0.245], "r²SCAN": [0.256, 0.255], "PBEsol": [0.252, 0.251], "LDA": [0.289, 0.287], "HSE06": [0.296, 0.295]}, "highest_climb_to_pass_the_defect_upwards_and_downwards_eV": {"r²SCAN+rVV10": [0.41, 0.41], "r²SCAN": [0.427, 0.426], "PBEsol": [0.403, 0.403], "LDA": [0.464, 0.462], "HSE06": [0.514, 0.513]}, "agreement": "The methods agree on the sign of the defect's binding energy to the wall, and span 30% of the largest value. The methods agree on the sign of the barrier of the step through the defect, as the mean of its two directions, less the clean wall's, and span 30% of the largest value. The methods agree on the sign of the highest climb to pass the defect, in the harder direction, less the clean wall's barrier, and span 31% of the largest value.", "as_the_wall_passes": {"states": ["defect deep in A", "wall 5.9 Å below the defect", "top of band 1", "wall 2.0 Å below the defect", "top of band 2", "wall 2.0 Å above the defect", "top of band 3", "wall 5.9 Å above the defect", "defect deep in B"], "energies_eV": {"r²SCAN+rVV10": [0.0, 0.0, 0.293, -0.075, 0.171, -0.074, 0.293, 0.001, 0.001], "r²SCAN": [0.0, 0.0, 0.304, -0.077, 0.179, -0.077, 0.304, 0.001, 0.001], "PBEsol": [0.0, 0.0, 0.297, -0.067, 0.185, -0.066, 0.297, 0.0, 0.001], "LDA": [0.0, -0.001, 0.324, -0.083, 0.205, -0.082, 0.324, 0.001, 0.002], "HSE06": [0.0, 0.0, 0.355, -0.096, 0.201, -0.095, 0.355, 0.001, 0.001]}}, "in_r²SCAN+rVV10": {"clean_wall_energy_mJ_per_m2": 177, "single_domain": {"lattice_Å": {"a": 3.905, "c": 4.133}, "tensile_stress_GPa": {"a": 1.4, "c": 0.0}, "change_of_polarisation_as_the_wall_passes_by_Berry_phases_µC_per_cm2": 180.6}, "deep_in_A": {"Zr in place of Ti": {"distances_to_the_nearest_counter_ions_Å": [1.96, 2.06, 2.06, 2.08, 2.08, 2.32], "Bader_charge": 2.63}, "furthest_move_of_a_host_atom": "O, by 0.16 Å"}, "deep_in_B": {"Zr in place of Ti": {"distances_to_the_nearest_counter_ions_Å": [1.96, 2.06, 2.06, 2.08, 2.08, 2.32], "Bader_charge": 2.63}, "furthest_move_of_a_host_atom": "O, by 0.16 Å"}, "at_the_lowest_of_the_wall's_places": {"Zr in place of Ti": {"distances_to_the_nearest_counter_ions_Å": [2.03, 2.03, 2.06, 2.07, 2.08, 2.25], "Bader_charge": 2.65}, "furthest_move_of_a_host_atom": "Pb, by 0.16 Å"}}, "from_the_last_filled_level_to_the_first_empty_one_on_the_k-mesh_deep_in_A_deep_in_B_and_at_the_lowest_place_eV": {"r²SCAN+rVV10": [2.44, 2.44, 2.44], "HSE06": [3.33, 3.33, 3.32], "with_the_walls_and_no_defect": {"r²SCAN+rVV10": 2.45, "HSE06": 3.34}}, "structure_in_r²SCAN+rVV10": {"about": "The atoms within 3.9 Å of the defect at the lowest of the wall's places, in Å from it.", "atoms": ["Zr 0.000 0.000 0.000", "O -0.221 2.013 0.051", "O 2.030 -0.091 -0.042", "O 0.009 -0.102 -2.058", "O -0.241 -2.059 0.050", "O -0.250 -0.042 2.069", "O -2.251 -0.041 -0.049", "Pb 2.020 -1.756 -2.011", "Pb -1.839 -1.997 2.013", "Pb -1.842 2.021 2.012", "Pb -2.296 -1.807 -1.974", "Pb 1.954 2.142 -2.041", "Pb 2.345 -1.938 1.965", "Pb 2.337 1.977 1.988", "Pb -2.245 2.143 -1.955"]}, "run_times": ["r²SCAN+rVV10 relaxation of the unit cell in our DFT code, with starts or steps proposed by the learned potential PET-MAD, and its Berry phases, 2 runs (5 atoms): 31 to 37 s each on 8 vCPUs (AMD EPYC).", "r²SCAN+rVV10 relaxations and elastic bands of a clean wall in our DFT code, with starts or steps proposed by the learned potential PET-MAD (45 atoms): 1,074 s on 8 vCPUs (AMD EPYC).", "r²SCAN+rVV10 single points in our DFT code, with a search for lower electronic states (45 atoms): 263 s on 8 vCPUs (AMD EPYC).", "r²SCAN+rVV10 relaxations and elastic bands of the clean wall in the defect's cell, in our DFT code, with starts or steps proposed by the learned potential PET-MAD (180 atoms): 1,959 s on 16 vCPUs (AMD EPYC).", "r²SCAN+rVV10 relaxations of the defect with the wall at one place, in our DFT code, with starts or steps proposed by the learned potential PET-MAD, 6 runs (180 atoms): 280 to 593 s each on 8 vCPUs (AMD EPYC).", "r²SCAN+rVV10 relaxations in our DFT code, where the defect's forms at the wall's places differed, from each other's: 7 s on 8 vCPUs (AMD EPYC).", "r²SCAN+rVV10 elastic bands of one step of the wall, in our DFT code, with starts or steps proposed by the learned potential PET-MAD, 3 runs (180 atoms): 1,443 to 1,696 s each on 8 vCPUs (AMD EPYC).", "r²SCAN+rVV10 single points in our DFT code, with a search for lower electronic states, 2 runs (180 atoms): 2,057 to 3,720 s each on 16 vCPUs (AMD EPYC, Intel Xeon 6975P-C).", "r²SCAN single points in our DFT code, with a search for lower electronic states, 2 runs (180 atoms): 1,977 to 3,343 s each on 16 vCPUs (AMD EPYC, Intel Xeon 6975P-C).", "PBEsol single points in our DFT code, with a search for lower electronic states, 2 runs (180 atoms): 1,031 to 1,201 s each on 16 vCPUs (Intel Xeon, Intel Xeon 6975P-C).", "LDA single points in our DFT code, with a search for lower electronic states, 2 runs (180 atoms): 327 to 958 s each on 16 vCPUs (AMD EPYC, Intel Xeon 6975P-C).", "HSE06 single points in our DFT code, with a search for lower electronic states, 2 runs (180 atoms): 246 to 424 s each on one H100."]}